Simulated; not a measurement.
{"material": "amorphous SiO₂/largely crystalline HfO₂ with an oxide layer of Mo, at 3.6×10¹⁴ cations/cm²", "family": "thinner and thicker dipole layers between amorphous silica and largely crystalline hafnia", "design": {"dopant": "Mo", "codopant": null, "share": 50, "cations": 4}, "added_cations_1e14_per_cm2": {"Mo": 3.63}, "method": "Learned potentials made this structure. NEP89 quenched the two films, and PET-MAD relaxed them, and then, with every mass set to 25 u, melted the middle of the stack at 5000 K, held it at 3200 K for 4.5 ps, cooled it to 1400 K in 9 ps and then to 100 K, and relaxed it. r²SCAN at 500 eV (PAW, Γ point, dipole correction) then relaxed it for up to 12 steps, towards 0.12 eV/Å. Atoms tagged 0 stayed where the potentials put them, and those tagged 2 moved as one body. The undoped stacks' and crystalline oxides' values were calculated beforehand in the DFT code, with the same PAW files. A threshold shift is the vacuum step of a blank, which is the same stack with a layer of HfO₂, less this stack's. The blank's layer has as many cations as this one. What HSE06 adds to the blank is taken from a blank with eight. No cell was tested for whether bonds still join the silica to the hafnia.", "check_against_measurements": "At this dose the method failed its check. With La, Al and Y, mean shifts from the blank were 0.165 V off, where predicting no shift gives 0.166, though the three came out in the measured order. From the stack with no layer, which wasn't the check's zero, they were 0.05 V off. The measured values were interpolated or scaled from other doses, and the other elements and quantities are unchecked at this one. No measured shift was compared for Mo.", "limits": "There is no silicon channel, gate metal or fixed charge, and the layer was put at the interface by hand. The potentials have no explicit long-range electrostatics. PET-MAD's energies favour large dipoles more than r²SCAN's do, so it probably exaggerates differences between layers. The slab's free faces can set its gap. The melt's height is fixed by an assumed volume for each oxide, which the added thickness mostly repeats.", "note": "This is one small glass. Its step scatters from glass to glass by 0.6 to 1.2 V, depending on the layer, so only the mean of many is a prediction. A state's shares are as the DFT code divides it among the atoms, and another division would give other shares.", "zero_of_the_shifts": "The blank only adds HfO₂ to HfO₂, which should shift nothing, yet its vacuum step lies 0.21 ± 0.05 V from that of the stack with no layer, for an unknown cause. So the zero of these shifts is unsure by about that much, and those from the blank were mostly more negative than the measured ones. This layer's mean shift is negative from the blank and positive from the stack with no layer, so the calculation doesn't show which way it moves a threshold.", "r2SCAN": {"vacuum_step_hafnia_less_silica_eV": -1.378, "slab_gap_eV": 2.172, "highest_filled_state_shares": {"O": 0.93, "Si": 0.0, "Hf": 0.05, "Mo": 0.02}, "lowest_empty_state_shares": {"O": 0.36, "Si": 0.0, "Hf": 0.03, "Mo": 0.6}, "threshold_shift_V": -0.501, "largest_force_left_eV_per_angstrom": 0.105, "dopants": {"Mo": {"effective_coordination_number": 4.15, "oxygen_bond_angstrom": 1.81, "share_of_its_oxygens_on_Si": 0.11, "share_of_its_oxygens_on_Hf": 0.61}}, "Si_O_Si_bridges": 46, "oxygens_on_one_Si": 4, "O_O_bonds": 0}, "structure_from_the_learned_potentials": {"cell_angstrom": [10.5, 10.5, 29.0], "elements": "O Si Si O O Si Si O O Si O O O O O O Si Si O O O O O Si O O O O O Si O O Si Si Si O O O O O Si O Si O O Si O Si O O O O O O Si Si Si O Si O Si O O O O O Si Si Si O O O O O Hf O O O O O Hf O Hf O Hf O O O O Hf O O O O O Hf O Hf Hf O Hf O O Hf Hf O O O O Hf O O Hf O O Hf Hf O Hf Hf O Hf Hf O O O Hf O O O O Hf O Hf O O Hf Hf O O O O O O O O O O O O O O Mo Mo O Mo O O Mo O", "tags": "1000100101101101111100110000111110100111001011001001100111001011001001112222122121212212112222211222212112121122122112121111112121122112221111111111111111111111", "positions_angstrom": [[0.858, 3.224, 10.905], [0.858, 0.258, 6.709], [0.683, 7.931, 6.361], [0.767, 7.976, 7.991], [5.156, 4.385, 12.093], [5.648, 7.048, 6.616], [1.409, 3.101, 6.774], [4.453, 6.886, 12.327], [6.904, 7.275, 5.564], [3.592, 1.017, 11.722], [0.043, 9.592, 12.206], [8.52, 2.298, 8.237], [3.581, 2.357, 12.655], [6.033, 4.207, 17.047], [2.857, 6.079, 8.081], [2.622, 10.391, 12.39], [2.847, 6.539, 12.225], [3.91, 3.904, 13.007], [9.008, 7.685, 11.308], [1.856, 8.958, 10.353], [10.346, 3.455, 6.516], [1.143, 9.414, 5.827], [9.097, 2.0, 15.645], [9.285, 9.268, 11.186], [4.306, 6.373, 5.96], [8.108, 4.556, 7.015], [7.948, 8.412, 7.648], [8.141, 2.042, 5.764], [7.909, 10.127, 11.493], [7.718, 2.631, 9.6], [9.524, 5.131, 11.536], [2.39, 6.364, 10.67], [5.433, 5.87, 11.486], [8.178, 8.204, 6.027], [6.493, 0.086, 10.765], [1.36, 10.481, 8.232], [1.685, 6.778, 5.833], [2.881, 1.525, 10.333], [6.278, 9.425, 9.638], [1.989, 7.81, 12.752], [8.206, 0.493, 6.317], [6.148, 6.028, 7.764], [9.924, 3.55, 11.622], [6.993, 0.261, 7.412], [2.706, 5.039, 12.907], [1.618, 9.197, 11.958], [1.627, 2.932, 8.361], [8.802, 3.104, 6.84], [9.904, 9.527, 9.701], [5.395, 8.51, 7.345], [6.852, 3.969, 9.266], [8.767, 2.767, 10.812], [4.864, 5.999, 9.964], [9.749, 0.4, 6.831], [2.838, 5.842, 6.487], [2.101, 2.893, 9.897], [8.488, 6.223, 10.915], [7.002, 6.134, 11.556], [6.639, 9.308, 8.08], [1.596, 1.596, 6.141], [10.222, 2.721, 14.719], [2.412, 4.269, 6.201], [5.087, 0.323, 11.579], [6.691, 1.49, 10.014], [9.667, 7.594, 5.838], [8.064, 9.692, 5.322], [3.329, 5.636, 9.57], [0.899, 9.18, 9.082], [7.376, 5.182, 8.332], [8.385, 6.026, 9.296], [9.896, 3.034, 13.157], [3.214, 4.06, 9.906], [4.584, 6.58, 21.866], [4.254, 8.329, 23.677], [3.106, 10.08, 23.251], [7.063, 4.83, 23.631], [6.831, 6.951, 14.874], [9.507, 8.333, 23.674], [7.106, 10.083, 21.672], [3.674, 9.658, 17.892], [0.442, 1.33, 22.145], [0.566, 6.386, 17.952], [5.698, 4.829, 22.153], [0.566, 8.355, 19.953], [3.108, 3.079, 23.249], [1.811, 4.835, 23.627], [0.931, 1.548, 14.69], [7.112, 6.574, 21.67], [3.302, 4.492, 16.804], [7.378, 9.696, 19.653], [4.582, 3.08, 21.858], [4.58, 10.082, 21.867], [9.833, 6.583, 21.862], [1.809, 1.33, 23.617], [9.506, 4.835, 23.678], [2.221, 9.735, 19.477], [4.769, 8.122, 16.005], [8.362, 6.58, 23.254], [5.697, 1.332, 22.156], [9.504, 1.326, 23.673], [8.36, 3.081, 23.26], [6.148, 1.215, 19.92], [1.856, 3.084, 21.665], [2.508, 2.94, 19.6], [4.563, 5.212, 18.184], [7.112, 3.08, 21.673], [1.442, 0.993, 17.408], [9.832, 3.084, 21.869], [0.624, 1.764, 20.023], [8.121, 0.707, 16.871], [9.826, 10.08, 21.856], [7.065, 8.33, 23.623], [9.992, 3.321, 19.33], [1.856, 10.077, 21.664], [1.861, 6.579, 21.665], [7.258, 6.446, 19.556], [6.743, 3.082, 19.082], [4.251, 1.334, 23.677], [1.443, 5.056, 16.653], [3.108, 6.579, 23.252], [3.103, 4.937, 19.644], [4.804, 0.811, 18.215], [1.909, 6.605, 19.61], [8.542, 7.466, 16.896], [8.575, 7.943, 19.541], [3.11, 8.186, 20.082], [0.447, 4.834, 22.15], [6.172, 6.716, 17.825], [1.813, 8.332, 23.622], [1.1, 3.536, 18.095], [1.412, 8.906, 17.65], [8.36, 10.079, 23.253], [7.062, 1.334, 23.632], [10.006, 8.277, 18.081], [6.106, 8.229, 20.103], [4.253, 4.826, 23.672], [0.446, 8.334, 22.146], [5.694, 8.331, 22.153], [6.447, 1.848, 17.32], [3.256, 1.026, 19.633], [5.83, 4.909, 19.907], [6.389, 9.943, 17.975], [8.993, 10.093, 18.341], [3.316, 6.888, 17.962], [0.32, 4.075, 15.377], [4.333, 3.916, 14.566], [8.525, 2.148, 18.567], [6.386, 2.303, 14.784], [8.282, 4.617, 19.302], [7.343, 9.562, 15.701], [4.506, 2.987, 18.748], [4.157, 1.611, 16.342], [1.11, 0.206, 15.934], [3.124, 8.194, 16.584], [2.471, 9.65, 15.387], [5.261, 2.953, 15.856], [10.048, 9.879, 16.064], [0.524, 4.886, 20.154], [6.894, 7.893, 16.253], [2.149, 6.945, 15.728]]}, "structure_after_r2SCAN": {"cell_angstrom": [10.5, 10.5, 29.0], "elements": "O Si Si O O Si Si O O Si O O O O O O Si Si O O O O O Si O O O O O Si O O Si Si Si O O O O O Si O Si O O Si O Si O O O O O O Si Si Si O Si O Si O O O O O Si Si Si O O O O O Hf O O O O O Hf O Hf O Hf O O O O Hf O O O O O Hf O Hf Hf O Hf O O Hf Hf O O O O Hf O O Hf O O Hf Hf O Hf Hf O Hf Hf O O O Hf O O O O Hf O Hf O O Hf Hf O O O O O O O O O O O O O O Mo Mo O Mo O O Mo O", "tags": "1000100101101101111100110000111110100111001011001001100111001011001001112222122121212212112222211222212112121122122112121111112121122112221111111111111111111111", "positions_angstrom": [[0.937, 3.272, 10.879], [0.858, 0.258, 6.709], [0.683, 7.931, 6.361], [0.767, 7.976, 7.991], [5.21, 4.406, 11.99], [5.648, 7.048, 6.616], [1.409, 3.101, 6.774], [4.521, 6.909, 12.307], [6.904, 7.275, 5.564], [3.634, 1.045, 11.712], [0.086, 9.609, 12.211], [8.52, 2.298, 8.237], [3.644, 2.389, 12.641], [6.369, 4.447, 16.875], [2.857, 6.079, 8.081], [2.645, 10.426, 12.361], [2.915, 6.56, 12.233], [4.018, 3.931, 12.973], [9.081, 7.701, 11.286], [1.866, 8.946, 10.344], [10.346, 3.455, 6.516], [1.143, 9.414, 5.827], [9.431, 2.245, 15.649], [9.324, 9.286, 11.197], [4.306, 6.373, 5.96], [8.108, 4.556, 7.015], [7.948, 8.412, 7.648], [8.141, 2.042, 5.764], [7.935, 10.112, 11.516], [7.755, 2.656, 9.614], [9.603, 5.186, 11.5], [2.432, 6.347, 10.69], [5.488, 5.908, 11.435], [8.178, 8.204, 6.027], [6.532, 0.09, 10.78], [1.36, 10.481, 8.232], [1.685, 6.778, 5.833], [2.94, 1.549, 10.315], [6.306, 9.441, 9.643], [2.053, 7.836, 12.745], [8.206, 0.493, 6.317], [6.148, 6.028, 7.764], [10.011, 3.614, 11.584], [6.993, 0.261, 7.412], [2.809, 5.067, 12.945], [1.656, 9.211, 11.945], [1.627, 2.932, 8.361], [8.802, 3.104, 6.84], [9.918, 9.563, 9.707], [5.395, 8.51, 7.345], [6.852, 3.969, 9.266], [8.834, 2.836, 10.795], [4.89, 6.064, 9.929], [9.749, 0.4, 6.831], [2.838, 5.842, 6.487], [2.163, 2.913, 9.872], [8.543, 6.251, 10.886], [7.054, 6.174, 11.524], [6.639, 9.308, 8.08], [1.596, 1.596, 6.141], [10.516, 2.919, 14.658], [2.412, 4.269, 6.201], [5.121, 0.339, 11.582], [6.764, 1.496, 10.056], [9.667, 7.594, 5.838], [8.064, 9.692, 5.322], [3.362, 5.653, 9.56], [0.899, 9.18, 9.082], [7.376, 5.182, 8.332], [8.405, 6.025, 9.274], [10.044, 3.134, 13.125], [3.286, 4.068, 9.853], [4.941, 6.821, 21.755], [4.61, 8.571, 23.566], [3.462, 10.321, 23.14], [7.419, 5.071, 23.519], [7.198, 7.182, 14.737], [9.864, 8.574, 23.563], [7.462, 10.325, 21.56], [4.048, 9.884, 17.813], [0.798, 1.572, 22.033], [0.937, 6.641, 17.836], [6.055, 5.071, 22.041], [0.926, 8.603, 19.824], [3.465, 3.321, 23.137], [2.167, 5.077, 23.516], [1.224, 1.748, 14.623], [7.468, 6.815, 21.558], [3.61, 4.787, 16.679], [7.741, 9.928, 19.557], [4.938, 3.321, 21.747], [4.936, 10.324, 21.755], [10.189, 6.825, 21.75], [2.166, 1.572, 23.506], [9.863, 5.077, 23.566], [2.583, 9.984, 19.372], [5.135, 8.378, 15.899], [8.718, 6.822, 23.143], [6.053, 1.574, 22.044], [9.861, 1.567, 23.561], [8.716, 3.322, 23.148], [6.489, 1.458, 19.835], [2.213, 3.325, 21.553], [2.845, 3.179, 19.481], [4.908, 5.431, 18.032], [7.468, 3.322, 21.562], [1.87, 1.257, 17.306], [10.189, 3.326, 21.758], [0.978, 2.025, 19.897], [8.475, 0.916, 16.815], [10.182, 10.322, 21.745], [7.422, 8.571, 23.512], [10.34, 3.579, 19.191], [2.213, 10.319, 21.553], [2.217, 6.821, 21.553], [7.596, 6.681, 19.441], [7.095, 3.313, 19.002], [4.607, 1.576, 23.566], [1.756, 5.309, 16.501], [3.465, 6.82, 23.141], [3.457, 5.168, 19.515], [5.156, 1.054, 18.116], [2.275, 6.835, 19.5], [8.931, 7.691, 16.741], [8.928, 8.146, 19.395], [3.459, 8.434, 19.983], [0.804, 5.076, 22.039], [6.537, 6.955, 17.682], [2.169, 8.574, 23.51], [1.429, 3.805, 17.959], [1.778, 9.175, 17.516], [8.716, 10.321, 23.142], [7.419, 1.576, 23.521], [10.367, 8.518, 17.958], [6.469, 8.466, 19.987], [4.609, 5.067, 23.56], [0.802, 8.575, 22.035], [6.051, 8.573, 22.041], [6.818, 2.11, 17.241], [3.614, 1.276, 19.547], [6.171, 5.151, 19.785], [6.767, 10.218, 17.89], [9.37, 10.331, 18.287], [3.718, 7.166, 17.884], [0.638, 4.296, 15.236], [4.59, 3.957, 14.482], [8.863, 2.358, 18.527], [6.841, 2.534, 14.672], [8.627, 4.859, 19.169], [7.679, 9.787, 15.616], [4.847, 3.23, 18.604], [4.593, 1.75, 16.222], [1.48, 0.418, 15.87], [3.498, 8.436, 16.502], [2.838, 9.886, 15.278], [5.675, 3.118, 15.734], [10.387, 10.129, 16.011], [0.882, 5.127, 20.039], [7.266, 8.101, 16.129], [2.529, 7.181, 15.638]]}, "run_times": ["melt and quench of 2 cells with the learned potential PET-MAD, 64 runs (160 atoms): 2,015 to 5,347 s each on 4 vCPUs (AMD EPYC, Intel Xeon).", "r²SCAN relaxation, 128 runs (160 atoms): 120 to 696 s each on 16 vCPUs (AMD EPYC, Intel Xeon).", "HSE06 single point, 4 runs (160 atoms): 704 to 788 s each on 16 vCPUs (AMD EPYC, Intel Xeon)."]}